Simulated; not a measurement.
{"formula": "KNa2PO2S2", "space_group": "C2", "property": "band gap", "method": {"name": "HSE06, without phonons or spin–orbit coupling, but for the values that name the coupling", "program": "dft", "known_error": "In our tests on crystals other than halides to which it gave 4 to 6 eV, HSE06 missed 14 measured band gaps by 0.4 eV on average, nearly always too narrow, and 28 edges of absorption by as much, either way."}, "notes": ["Coordinates of k are in the reciprocal axes of the conventional cell."], "structure": {"cell": {"a": 9.637, "b": 6.057, "c": 6.29, "beta": 121.14}, "sites": [["K", "2a", 0, 0, 0], ["Na", "4c", 0.2405, 0.5529, 0.303], ["P", "2b", 0, 0.6183, 0.5], ["O", "4c", 0.1202, 0.7593, 0.4689], ["S", "4c", 0.1185, 0.4135, 0.8062]], "relaxed_in": "r²SCAN", "starting_structure": "a calculated one from the Open Quantum Materials Database"}, "values": {"band_gap_eV": 4.63, "gap_type": "indirect", "valence_top_at": "zone-boundary point k = (1, 0, 0)", "conduction_bottom_at": "Γ", "least_direct_gap_eV": 5.07, "least_direct_gap_at": "zone-boundary point k = (0, 0, 0.5)", "band_gap_with_spin_orbit_eV": 4.63}, "ground_state": {"method": "r²SCAN", "program": "dft", "energy_above_hull_meV_per_atom": 35, "band_gap_eV": 4.03, "magnetic_order": "none"}, "notes_on_the_results": {"notes": ["Spin–orbit coupling doesn't change the gap in r²SCAN on this structure, and so is taken not to change HSE06's."]}, "run_times": {"this_property": ["HSE06 single point with band energies (8 atoms, 36 k-points, bands at 3 k-points): 9 s on 16 vCPUs (Intel Xeon).", "r²SCAN+SOC single point with band energies (8 atoms, 60 k-points, with a search for the band edges over many further k-points): 11 s on 16 vCPUs (AMD EPYC).", "Together these used 5.3 vCPU-minutes.", "Of these, the runs added for a study of the band edges with spin–orbit coupling (methods run: r²SCAN+SOC) used 2.9 vCPU-minutes.", "A calculation may also rest on runs that weren't added for it."]}}